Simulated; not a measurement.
{"formula": "La4AsS3", "space_group": "Pm-3m", "property": "orbital make-up of the electronic states", "method": {"name": "r²SCAN+rVV10, with Löwdin's projections of the states", "program": "our DFT code", "known_error": "In our tests on 61 crystals, our DFT code and VASP agreed within 0.05 eV on a centre and 1 point on a share nine times in ten, but another choice of orbitals often changes a share by 10 to 60% of itself, and typically moves a centre by 0.1 eV, or by 0.3 for an early metal's d and 0.7 for a metal's p."}, "notes": ["Our DFT code projects the states on free atoms' orbitals, made orthogonal by Löwdin's method, and our own script averages over energy, so counts and shares are approximate.", "A shell's centre is the mean energy of the middle 80% of its filled states, over all its element's atoms, and its marks are the means around their 10% and 90% points. Its count includes its share of the bonds, so a formally empty shell has one too.", "Energies are from the Fermi level, and states are counted down to −12 eV, or −17 for La 5d, As 4s, As 4p and S 3p. A shell may have gaps between its marks, so its centre is a mean and needn't be a level. Weight in a distant band can pull a mark far out, and the centre too.", "Densities of states are of both spins, and are converged to about 5%, except beside narrow peaks and in dips. Those at the Fermi level are averaged over about 0.1 eV, so beside a steep edge they take in its tail.", "The rest of the states lies in shells that aren't named, such as most elements' outer s, or in no orbital, as between the atoms. Most metals' empty p shells aren't projected on, so their neighbours' counts and shares take in part of that weight.", "The d shell of La is wide enough to take in part of the neighbours' states, so its weight in the filled states and at the Fermi level can be too high.", "The f shell of La is empty in the free atom, so its count is mixed in from other states, and its weight in the filled states and at the Fermi level depends much on the projection."], "values": {"filled_shells": {"La 5d": {"electrons_per_atom": 2.0, "centre_eV": null, "lower_mark_eV": null, "upper_mark_eV": -0.4}, "La 4f": {"electrons_per_atom": 0.2, "centre_eV": -2.42, "lower_mark_eV": -4.8, "upper_mark_eV": -0.2}, "As 4s": {"electrons_per_atom": 1.4, "centre_eV": -10.67, "lower_mark_eV": -11.1, "upper_mark_eV": -10.1}, "As 4p": {"electrons_per_atom": 3.7, "centre_eV": -2.82, "lower_mark_eV": -3.6, "upper_mark_eV": -2.0}, "S 3p": {"electrons_per_atom": 4.5, "centre_eV": -4.55, "lower_mark_eV": -5.3, "upper_mark_eV": -3.9}}, "states_at_the_fermi_level_per_eV_per_atom": 0.46, "mean_states_per_eV_per_atom_in_ranges_from_the_fermi_level": {"−1.5 to 0 eV": 0.25, "−0.3 to 0 eV": 0.39, "0 to 0.3 eV": 0.57, "0 to 1.5 eV": 0.89}, "shares_at_the_fermi_level_percent": {"La 5d": 71, "La 4f": 17, "S 3p": 4, "As 4p": 3, "the rest": 5}, "states_at_the_fermi_level_per_eV_per_atom_of_its_element": {"La 5d": 0.66, "La 4f": 0.15, "As 4s": 0.002, "As 4p": 0.099, "S 3p": 0.054}}, "structure": {"cell": {"a": 5.95}, "sites": [["La", "1a", 0, 0, 0], ["La", "3c", 0, 0.5, 0.5], ["As", "1b", 0.5, 0.5, 0.5], ["S", "3d", 0.5, 0, 0]], "relaxed_in": "r²SCAN+rVV10", "starting_structure": "a calculated one from the Alexandria database"}, "ground_state": {"method": "r²SCAN+rVV10", "program": "our DFT code", "energy_above_hull_meV_per_atom": 2, "magnetic_order": "none"}, "notes_on_the_results": {"notes": ["Part of La 5d lies far down, among the s bands, which pull its lower mark down to −9.4 eV, and can pull its centre too, which comes out at −3.35 eV, so neither is given as a value.", "Within 1.5 eV of the Fermi level the density of states, per eV and atom and averaged over about 0.1 eV, is highest (2.88) at the upper end of that range. Within 1.5 eV of the Fermi level it is lowest (0.044) at the lower end of that range."]}, "run_times": {"this_property": ["Our DFT code, r²SCAN+rVV10 single point with density of states (8 atoms, 6×6×6 k-mesh, 11×11×11 k-mesh for the density of states): 28 s on 4 vCPUs (AMD EPYC)."]}}